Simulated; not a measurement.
{"formula": "Ba2P2Se6", "space_group": "P2_1/c", "property": "infrared spectrum", "method": {"name": "r²SCAN+rVV10, from the harmonic vibrations at Γ and the Born charges, with the response to a field in r²SCAN", "program": "dft", "known_error": "In our tests of r²SCAN on 200 measured infrared and Raman lines of 41 crystals, half of the frequencies were within 1.6% and nine in ten within 7%, soft ones worst, but no intensity was compared with a measurement."}, "notes": ["By symmetry, the optical modes are 15Ag + 15Bg, seen in Raman spectra alone; and 14Au + 13Bu, seen in infrared spectra alone.", "Only a few kinds of bond are examined in naming a mode's motion, so it may also stretch others.", "The lines are at their harmonic, transverse frequencies. Stability away from Γ wasn't calculated. Intensities are areas, averaged over directions and for a mole of the formula as it's written. A relative one has the largest as 100, and is null where symmetry forbids the line. Brackets give the direction of the field that is absorbed. Only the main shares of the kinetic energy are given.", "The remaining notes are on the crystal's structure and ground state.", "The gap in r²SCAN+rVV10 is typically 20 to 30% too narrow, by our tests."], "caution": "The crystal's structure or ground state is in some doubt; see the notes after the results.", "values": {"infrared_active_lines": 27, "strongest_line_cm-1": 456, "its_intensity_km_per_mol": 384, "total_intensity_km_per_mol": 1426, "highest_polar_longitudinal_frequency_cm-1": 478, "lines": [{"frequency_cm-1": 44, "symmetry": "Ag", "relative_intensity": null, "raman_active": true, "kinetic_energy": "Ba 54%, Se 45%"}, {"frequency_cm-1": 53, "symmetry": "Bg", "relative_intensity": null, "raman_active": true, "kinetic_energy": "Ba 50%, Se 48%"}, {"frequency_cm-1": 55, "symmetry": "Au (∥ b)", "relative_intensity": 0, "raman_active": false, "kinetic_energy": "Se 64%, Ba 26%", "motion": "shifts P₂Se₆ groups"}, {"frequency_cm-1": 58, "symmetry": "Ag", "relative_intensity": null, "raman_active": true, "kinetic_energy": "Ba 58%, Se 40%"}, {"frequency_cm-1": 58, "symmetry": "Bu (⊥ b)", "relative_intensity": 3, "raman_active": false, "kinetic_energy": "Se 69%, Ba 20%", "motion": "shifts P₂Se₆ groups"}, {"frequency_cm-1": 62, "symmetry": "Bg", "relative_intensity": null, "raman_active": true, "kinetic_energy": "Se 68%, Ba 30%", "motion": "turns P₂Se₆ groups"}, {"frequency_cm-1": 64, "symmetry": "Au (∥ b)", "relative_intensity": 0, "raman_active": false, "kinetic_energy": "Ba 65%, Se 35%"}, {"frequency_cm-1": 65, "symmetry": "Ag", "relative_intensity": null, "raman_active": true, "kinetic_energy": "Ba 82%, Se 18%"}, {"frequency_cm-1": 68, "symmetry": "Ag", "relative_intensity": null, "raman_active": true, "kinetic_energy": "Se 80%, Ba 18%", "motion": "turns P₂Se₆ groups"}, {"frequency_cm-1": 71, "symmetry": "Bg", "relative_intensity": null, "raman_active": true, "kinetic_energy": "Ba 58%, Se 41%"}, {"frequency_cm-1": 72, "symmetry": "Bu (⊥ b)", "relative_intensity": 13, "raman_active": false, "kinetic_energy": "Se 66%, Ba 30%"}, {"frequency_cm-1": 77, "symmetry": "Bu (⊥ b)", "relative_intensity": 1, "raman_active": false, "kinetic_energy": "Ba 56%, Se 42%"}, {"frequency_cm-1": 81, "symmetry": "Au (∥ b)", "relative_intensity": 0, "raman_active": false, "kinetic_energy": "Se 58%, Ba 33%", "motion": "shifts P₂Se₆ groups"}, {"frequency_cm-1": 83, "symmetry": "Au (∥ b)", "relative_intensity": 11, "raman_active": false, "kinetic_energy": "Se 68%, Ba 29%", "motion": "bends P₂Se₆ groups"}, {"frequency_cm-1": 84, "symmetry": "Bg", "relative_intensity": null, "raman_active": true, "kinetic_energy": "Se 72%, Ba 26%", "motion": "turns P₂Se₆ groups"}, {"frequency_cm-1": 86, "symmetry": "Au (∥ b)", "relative_intensity": 11, "raman_active": false, "kinetic_energy": "Se 59%, Ba 34%"}, {"frequency_cm-1": 87, "symmetry": "Ag", "relative_intensity": null, "raman_active": true, "kinetic_energy": "Se 84%", "motion": "turns P₂Se₆ groups"}, {"frequency_cm-1": 89, "symmetry": "Bu (⊥ b)", "relative_intensity": 21, "raman_active": false, "kinetic_energy": "Se 49%, Ba 44%"}, {"frequency_cm-1": 91, "symmetry": "Au (∥ b)", "relative_intensity": 6, "raman_active": false, "kinetic_energy": "Se 61%, Ba 32%"}, {"frequency_cm-1": 92, "symmetry": "Bg", "relative_intensity": null, "raman_active": true, "kinetic_energy": "Se 63%, Ba 37%", "motion": "turns P₂Se₆ groups"}, {"frequency_cm-1": 97, "symmetry": "Bu (⊥ b)", "relative_intensity": 21, "raman_active": false, "kinetic_energy": "Se 62%, Ba 35%"}, {"frequency_cm-1": 99, "symmetry": "Bg", "relative_intensity": null, "raman_active": true, "kinetic_energy": "Ba 67%, Se 32%"}, {"frequency_cm-1": 99, "symmetry": "Ag", "relative_intensity": null, "raman_active": true, "kinetic_energy": "Se 64%, Ba 34%"}, {"frequency_cm-1": 103, "symmetry": "Au (∥ b)", "relative_intensity": 0, "raman_active": false, "kinetic_energy": "Se 87%", "motion": "bends P₂Se₆ groups"}, {"frequency_cm-1": 104, "symmetry": "Bu (⊥ b)", "relative_intensity": 13, "raman_active": false, "kinetic_energy": "Se 85%", "motion": "bends P₂Se₆ groups"}, {"frequency_cm-1": 109, "symmetry": "Bu (⊥ b)", "relative_intensity": 0, "raman_active": false, "kinetic_energy": "Se 81%, Ba 18%", "motion": "bends P₂Se₆ groups"}, {"frequency_cm-1": 111, "symmetry": "Au (∥ b)", "relative_intensity": 2, "raman_active": false, "kinetic_energy": "Se 68%, Ba 31%", "motion": "bends P₂Se₆ groups"}, {"frequency_cm-1": 118, "symmetry": "Ag", "relative_intensity": null, "raman_active": true, "kinetic_energy": "Se 89%", "motion": "bends P₂Se₆ groups"}, {"frequency_cm-1": 122, "symmetry": "Bg", "relative_intensity": null, "raman_active": true, "kinetic_energy": "Se 91%", "motion": "bends P₂Se₆ groups"}, {"frequency_cm-1": 123, "symmetry": "Bg", "relative_intensity": null, "raman_active": true, "kinetic_energy": "Se 91%", "motion": "bends P₂Se₆ groups"}, {"frequency_cm-1": 124, "symmetry": "Ag", "relative_intensity": null, "raman_active": true, "kinetic_energy": "Se 86%", "motion": "bends P₂Se₆ groups"}, {"frequency_cm-1": 129, "symmetry": "Ag", "relative_intensity": null, "raman_active": true, "kinetic_energy": "Se 85%", "motion": "bends P₂Se₆ groups"}, {"frequency_cm-1": 130, "symmetry": "Bg", "relative_intensity": null, "raman_active": true, "kinetic_energy": "Se 83%", "motion": "bends P₂Se₆ groups"}, {"frequency_cm-1": 133, "symmetry": "Au (∥ b)", "relative_intensity": 0, "raman_active": false, "kinetic_energy": "Se 94%", "motion": "bends P₂Se₆ groups"}, {"frequency_cm-1": 138, "symmetry": "Bu (⊥ b)", "relative_intensity": 10, "raman_active": false, "kinetic_energy": "Se 91%", "motion": "bends P₂Se₆ groups"}, {"frequency_cm-1": 148, "symmetry": "Au (∥ b)", "relative_intensity": 1, "raman_active": false, "kinetic_energy": "Se 94%", "motion": "bends P₂Se₆ groups"}, {"frequency_cm-1": 149, "symmetry": "Bu (⊥ b)", "relative_intensity": 9, "raman_active": false, "kinetic_energy": "Se 87%", "motion": "bends P₂Se₆ groups"}, {"frequency_cm-1": 152, "symmetry": "Ag", "relative_intensity": null, "raman_active": true, "kinetic_energy": "Se 91%", "motion": "bends P₂Se₆ groups"}, {"frequency_cm-1": 153, "symmetry": "Bg", "relative_intensity": null, "raman_active": true, "kinetic_energy": "Se 91%", "motion": "bends P₂Se₆ groups"}, {"frequency_cm-1": 163, "symmetry": "Ag", "relative_intensity": null, "raman_active": true, "kinetic_energy": "Se 90%", "motion": "bends P₂Se₆ groups"}, {"frequency_cm-1": 166, "symmetry": "Bg", "relative_intensity": null, "raman_active": true, "kinetic_energy": "Se 90%", "motion": "bends P₂Se₆ groups"}, {"frequency_cm-1": 184, "symmetry": "Bu (⊥ b)", "relative_intensity": 1, "raman_active": false, "kinetic_energy": "Se 74%, P 26%", "motion": "bends P₂Se₆ groups"}, {"frequency_cm-1": 185, "symmetry": "Au (∥ b)", "relative_intensity": 7, "raman_active": false, "kinetic_energy": "Se 76%, P 23%", "motion": "bends P₂Se₆ groups"}, {"frequency_cm-1": 223, "symmetry": "Bg", "relative_intensity": null, "raman_active": true, "kinetic_energy": "Se 97%"}, {"frequency_cm-1": 224, "symmetry": "Ag", "relative_intensity": null, "raman_active": true, "kinetic_energy": "Se 97%"}, {"frequency_cm-1": 300, "symmetry": "Bu (⊥ b)", "relative_intensity": 13, "raman_active": false, "kinetic_energy": "P 59%, Se 41%", "motion": "stretches P–Se symmetrically"}, {"frequency_cm-1": 301, "symmetry": "Au (∥ b)", "relative_intensity": 20, "raman_active": false, "kinetic_energy": "P 61%, Se 39%", "motion": "stretches P–Se symmetrically"}, {"frequency_cm-1": 453, "symmetry": "Au (∥ b)", "relative_intensity": 10, "raman_active": false, "kinetic_energy": "P 81%, Se 19%", "motion": "stretches P–Se antisymmetrically"}, {"frequency_cm-1": 456, "symmetry": "Bu (⊥ b)", "relative_intensity": 100, "raman_active": false, "kinetic_energy": "P 81%, Se 19%", "motion": "stretches P–Se antisymmetrically"}, {"frequency_cm-1": 458, "symmetry": "Ag", "relative_intensity": null, "raman_active": true, "kinetic_energy": "P 85%", "motion": "stretches P–Se antisymmetrically"}, {"frequency_cm-1": 460, "symmetry": "Bg", "relative_intensity": null, "raman_active": true, "kinetic_energy": "P 85%", "motion": "stretches P–Se antisymmetrically"}, {"frequency_cm-1": 465, "symmetry": "Au (∥ b)", "relative_intensity": 29, "raman_active": false, "kinetic_energy": "P 81%, Se 19%", "motion": "stretches P–Se antisymmetrically"}, {"frequency_cm-1": 469, "symmetry": "Ag", "relative_intensity": null, "raman_active": true, "kinetic_energy": "P 87%", "motion": "stretches P–Se antisymmetrically"}, {"frequency_cm-1": 470, "symmetry": "Bu (⊥ b)", "relative_intensity": 67, "raman_active": false, "kinetic_energy": "P 82%, Se 18%", "motion": "stretches P–Se antisymmetrically"}, {"frequency_cm-1": 474, "symmetry": "Bg", "relative_intensity": null, "raman_active": true, "kinetic_energy": "P 94%", "motion": "stretches P–Se"}, {"frequency_cm-1": 476, "symmetry": "Ag", "relative_intensity": null, "raman_active": true, "kinetic_energy": "P 95%", "motion": "stretches P–Se"}, {"frequency_cm-1": 482, "symmetry": "Bg", "relative_intensity": null, "raman_active": true, "kinetic_energy": "P 87%", "motion": "stretches P–Se antisymmetrically"}]}, "structure": {"cell": {"a": 7.045, "b": 7.857, "c": 12.437, "beta": 123.68}, "sites": [["Ba", "4e", 0.2099, 0.0921, 0.2499], ["P", "4e", 0.1049, 0.6117, 0.0598], ["Se", "4e", 0.1455, 0.2022, 0.9633], ["Se", "4e", 0.2839, 0.7063, 0.9734], ["Se", "4e", 0.3257, 0.5175, 0.2571]], "relaxed_in": "r²SCAN+rVV10", "starting_structure": "a measured one from the Crystallography Open Database"}, "ground_state": {"method": "r²SCAN+rVV10", "program": "dft", "energy_above_hull_meV_per_atom": 0, "magnetic_order": "none"}, "notes_on_the_results": {"notes": ["The Born charges, as means over directions and each element's atoms, are 2.67 for Ba, 1.72 for P and −1.46 for Se. A line's dipole needn't follow from the mean Born charges, since their principal values run from 1.00 to 2.11 for P and from −2.09 to −0.95 for Se.", "The remaining notes are on the crystal's structure and ground state.", "Learned potentials relaxed some other structures of this formula and put them higher, and DFT didn't calculate them, so one may still be lower."]}, "run_times": {"this_property": ["r²SCAN+rVV10 finite-difference Γ-point phonons with their ground state (20 atoms, 36 k-points): 7.5 min on 16 vCPUs (AMD EPYC).", "r²SCAN DFPT permittivity and Born charges with their ground state (20 atoms, 36 k-points, further k-points of its own for the field's response): 67 s on 16 vCPUs (AMD EPYC).", "Together these used 2.3 vCPU-hours."]}}